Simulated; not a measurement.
{"formula": "Ca2PdZn3Al4", "space_group": "P-4m2", "property": "relaxed structure and formation energy", "method": {"name": "r²SCAN", "program": "dft", "known_error": "On alloys and other crystals with few anions or none in our tests, it missed measured formation enthalpies by 0.05 eV per atom and volumes by 1.5% on average. Its competing phases and elements may have used any of our builds. Put on one zero, their energies agreed within 0.13 meV per atom in nine of ten, but about one magnetic run in fifty ended in another state."}, "notes": ["A learned potential took the relaxation's first steps, and DFT finished it. No distortion of lower symmetry was looked for, except any that an order of spins or orbitals brings, so the crystal may be unstable against one.", "The hull is built from a list of measured and predicted phases of these elements, in the same method. Most of those were relaxed by a learned potential and then loosely by DFT, which in a few left the potential's cell as it was.", "In our tests the cohesive energies of 22 transition metals missed by 0.4 eV per atom on average, and a compound carries its elements' errors in proportion.", "The states at the Fermi level are averaged over about 0.1 eV.", "A label such as Zn1 counts that element's sites, in the structure's order.", "Our list of phases has no other structure of this formula, so none was compared."], "structure": {"cell": {"a": 4.174, "c": 10.95}, "sites": [["Ca", "2g", 0, 0.5, 0.2477], ["Pd", "1a", 0, 0, 0], ["Zn", "1b", 0.5, 0.5, 0], ["Zn", "2g", 0, 0.5, 0.6409], ["Al", "1c", 0.5, 0.5, 0.5], ["Al", "1d", 0, 0, 0.5], ["Al", "2g", 0, 0.5, 0.8716]], "relaxed_in": "r²SCAN", "before_relaxation": {"source": "a calculated one from the Alexandria database", "space_group": "P-4m2", "cell": {"a": 4.234, "c": 10.9}, "sites": [["Ca", "2g", 0, 0.5, 0.246], ["Pd", "1a", 0, 0, 0], ["Zn", "1b", 0.5, 0.5, 0], ["Zn", "2g", 0, 0.5, 0.6419], ["Al", "1c", 0.5, 0.5, 0.5], ["Al", "1d", 0, 0, 0.5], ["Al", "2g", 0, 0.5, 0.8728]]}}, "values": {"formation_energy_eV_per_atom": -0.408, "energy_above_hull_meV_per_atom": 71, "cohesive_energy_eV_per_atom": 3.11, "band_gap_eV": 0.0, "states_at_fermi_level_per_eV_per_atom": 0.4, "unenhanced_sommerfeld_coefficient_mJ_per_K2_per_mol_of_atoms": 0.93, "density_g_per_cm3": 4.27, "volume_Å3_per_atom": 19.08, "magnetic_order": "none", "dimensions_of_bonding": 3, "is_polar": false, "nearest_neighbours_Å": {"Pd–Al": 2.52, "Zn–Al": 2.52, "Ca–Zn": 3.19}, "neighbours": {"Ca": "6 Zn (4 at 3.19 and 2 at 3.42 Å), 8 Al (4 at 3.23 and 4 at 3.46 Å) and 2 Pd at 3.42 Å", "Pd": "4 Al at 2.52 Å, 4 Zn at 2.95 Å and 4 Ca at 3.42 Å [distorted cuboctahedron]", "Zn1": "4 Al at 2.52 Å, 4 Pd at 2.95 Å and 4 Ca at 3.42 Å [distorted cuboctahedron]", "Zn2": "5 Al (1 at 2.53 and 4 at 2.60 Å) and 4 Ca at 3.19 Å", "Al1 and Al2": "4 Zn at 2.60 Å, 4 Al at 2.95 Å and 4 Ca at 3.46 Å [distorted cuboctahedron]", "Al3": "2 Pd at 2.52 Å, 3 Zn (2 at 2.52 and 1 at 2.53 Å) and 4 Ca at 3.23 Å"}, "lowest_mixture_of_other_formulas": [{"formula": "Ca2Pd3Al9", "space_group": "Cmcm", "share_of_atoms": 0.467, "formation_energy_eV_per_atom": -0.659, "structure_is_by_analogy": true}, {"formula": "CaZn2Al2", "space_group": "I4/mmm", "share_of_atoms": 0.25, "formation_energy_eV_per_atom": -0.338, "structure_is_from": "the Materials Project"}, {"formula": "CaZn2", "space_group": "Imma", "share_of_atoms": 0.217, "formation_energy_eV_per_atom": -0.318, "structure_is_from": "the Materials Project"}, {"formula": "CaZn5", "space_group": "P6/mmm", "share_of_atoms": 0.067, "formation_energy_eV_per_atom": -0.263, "structure_is_from": "the Materials Project"}], "energy_above_that_mixture_meV_per_atom": 71}, "notes_on_the_results": {"notes": ["The formation energy is relative to fcc Ca, fcc Pd (ferromagnetic in r²SCAN, unlike the real metal; the moments lower that metal by about 10 meV per Pd atom), hcp Zn and fcc Al.", "No lower state came from starting with parallel spins."]}, "run_times": {"relaxation_and_ground_state": ["The learned potential PET-MAD, first guess at the structure, which DFT may not use (10 atoms): 10 s on 4 vCPUs (Intel Xeon).", "r²SCAN single point, 5 runs (10 atoms): from 9 s (196 k-points, light settings) to 22 s (432 k-points) on 4 vCPUs (AMD EPYC), summing to 75 s.", "r²SCAN relaxation (10 atoms, 196 k-points, 5 steps): 23 s on 4 vCPUs (AMD EPYC).", "r²SCAN relaxation (10 atoms, 432 k-points, 6 steps): 15 s on 16 vCPUs (AMD EPYC).", "r²SCAN single point with band energies (10 atoms, 256 k-points, bands at 115 k-points): 9 s on 16 vCPUs (AMD EPYC).", "Together these used 14 vCPU-minutes."]}}